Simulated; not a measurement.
{"formula": "KMgF3", "space_group": "Pm-3m", "property": "the optical frequencies, with the atoms that move in each", "method": {"name": "lattice dynamics at Γ, starting from the crystal as relaxed in r²SCAN0", "program": "our DFT code", "run_in": "r²SCAN0", "as_run": ["Our DFT code calculated the vibrations at Γ by perturbation theory in r²SCAN0, for the relaxed crystal."], "in_general": "The harmonic frequencies at the zone centre of the primitive cell are calculated in the ground state's own method and magnetic order, for a metal or an insulator. They leave out the longitudinal shift, anharmonicity and the rest of the zone, so they can't show that a crystal is stable. Against 15 or more crystals' measurements, r²SCAN's and HSE06's highest frequency was typically 2 or 3% off, more if soft. Our DFT code gives the force constants, or VASP the forces on displaced atoms, from which our own scripts take them. The scripts impose the crystal's symmetry and the acoustic sum rule, and find the modes."}, "notes": ["Our DFT code calculated the vibrations at Γ by perturbation theory in r²SCAN0, for the relaxed crystal."], "values": {"lowest_optical_vibration_at_Γ_in_cm⁻¹": 163, "highest_vibration_at_Γ_without_the_longitudinal_shift_in_cm⁻¹": 484}, "structure": {"cell": {"a": 3.956}, "sites": [["K", "1a", 0, 0, 0], ["Mg", "1b", 0.5, 0.5, 0.5], ["F", "3c", 0, 0.5, 0.5]], "relaxed_in": "r²SCAN0", "starting_structure": "a measured one from the Crystallography Open Database"}, "notes_on_the_results": {"notes": ["Optical vibrations at Γ in cm⁻¹, each with the element that has the largest share of its kinetic energy: 163 (×3, 67% K), 201 (×3, 100% F), 302 (×3, 56% F), 484 (×3, 69% F). In a polar crystal these are the transverse frequencies.", "Each element's frequency in cm⁻¹, if one of its atoms moved in every primitive cell, all in step, with the other atoms held, as a root mean square over sites and directions: K 135, Mg 336 and F 295. That leaves out the forces between an atom and its own copies, the nearest 4.0 Å away, so an atom that moved alone could be far faster. The root mean square of all the frequencies at Γ, with the three acoustic ones as zero, is 280 cm⁻¹."]}, "run_times": {"this_calculation": ["Our DFT code, r²SCAN0 DFPT Γ-point phonons with their ground state (5 atoms, 128 k-points): 51 s on 16 vCPUs (AMD EPYC)."]}}